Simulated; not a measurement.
{"formula": "GaPO4", "space_group": "R-3", "property": "relaxed structure and formation energy", "method": {"name": "r²SCAN", "program": "dft", "known_error": "On oxides and halides in our tests, it missed measured formation enthalpies by 0.07 eV per atom and volumes by 1% on average. Its competing phases and elements may have used any of our builds. Put on one zero, their energies agreed within 0.13 meV per atom in nine of ten, but about one magnetic run in fifty ended in another state."}, "notes": ["A learned potential took the relaxation's first steps, and DFT finished it. No distortion of lower symmetry was looked for, except any that an order of spins or orbitals brings, so the crystal may be unstable against one.", "The hull is built from a list of measured and predicted phases of these elements, in the same method. Most of those were relaxed by a learned potential and then loosely by DFT, which in a few left the potential's cell as it was.", "A label such as O1 counts that element's sites, in the structure's order.", "The formation energy is relative to α-Ga, black P (measured enthalpies usually start from red P or else from white P, which lies higher) and O₂ molecules.", "The gap in r²SCAN is typically 20 to 30% too narrow, by our tests."], "values": {"formation_energy_eV_per_atom": -2.272, "energy_above_hull_meV_per_atom": 41, "cohesive_energy_eV_per_atom": 5.2, "band_gap_eV": 5.6, "gap_is_direct": true, "least_direct_gap_eV": 5.6, "density_g_per_cm3": 1.94, "volume_Å3_per_atom": 23.46, "magnetic_order": "none", "dimensions_of_bonding": 3, "is_polar": false, "nearest_neighbours_Å": {"P–O": 1.51, "Ga–O": 1.8}, "neighbours": {"Ga": "4 O (1 at 1.80, 1 at 1.81 and 2 at 1.82 Å) [GaO₄ tetrahedron]", "P": "4 O (1 at 1.51, 1 at 1.53 and 2 at 1.54 Å)", "O1": "1 P at 1.54 Å and 1 Ga at 1.82 Å (P–O–Ga 132°)", "O2": "1 P at 1.51 Å and 1 Ga at 1.80 Å (P–O–Ga 169°)", "O3": "1 P at 1.54 Å and 1 Ga at 1.82 Å (P–O–Ga 134°)", "O4": "1 P at 1.53 Å and 1 Ga at 1.81 Å (P–O–Ga 138°)"}, "lowest_mixture_of_other_formulas": [{"formula": "GaP3O9", "space_group": "Cc", "share_of_atoms": 0.542, "formation_energy_eV_per_atom": -2.287, "structure_is_from": "the Materials Project"}, {"formula": "Ga3O3(PO4)", "space_group": "R3m", "share_of_atoms": 0.458, "formation_energy_eV_per_atom": -2.212, "structure_is_from": "the Materials Project"}], "energy_above_that_mixture_meV_per_atom": -19}, "measured": ["Measured on GaPO4 (P3121): band gap 7.1 eV.", "Measured on GaPO4 (P3121): density 3570 kg/m³.", "Measured on GaPO4 (trigonal, P3121): density 3.567 g/cm³.", "Measured on GaPO4 (trigonal, P3121): formation enthalpy -1413 kJ/mol.", "Measured on GaPO4 (trigonal, P3121): formation enthalpy -1413 kJ/mol, or -2.441 eV/atom.", "Measured on GaPO4 (P3121): volume 12.74 Å³/atom (293 K, diffraction).", "Measured on GaPO4 (P3121): volume 12.60 Å³/atom (173 K, diffraction)."], "structure": {"cell": {"a": 13.738, "c": 15.501}, "sites": [["Ga", "18f", 0.0057, 0.2286, 0.405], ["P", "18f", 0.0044, 0.2286, 0.6032], ["O", "18f", 0.0049, 0.2779, 0.514], ["O", "18f", 0.0156, 0.6307, 0.9975], ["O", "18f", 0.0713, 0.9001, 0.3987], ["O", "18f", 0.0768, 0.5331, 0.296]], "relaxed_in": "r²SCAN", "before_relaxation": {"source": "a calculated one from the Materials Cloud three-dimensional crystals database, as copied in the data set Massive Atomic Diversity", "space_group": "R-3", "cell": {"a": 13.725, "c": 15.5}, "sites": [["Ga", "18f", 0.0059, 0.2281, 0.406], ["P", "18f", 0.0046, 0.2284, 0.6036], ["O", "18f", 0.0047, 0.2799, 0.5146], ["O", "18f", 0.0166, 0.6291, 0.9957], ["O", "18f", 0.0695, 0.9017, 0.4001], ["O", "18f", 0.075, 0.5329, 0.2971]]}}, "notes_on_the_results": {"notes": ["Through its 4 O, Ga shares corners with 4 P. Through its 4 O, P shares corners with 4 Ga.", "The crystal lies 41 meV per atom above another structure of this formula, a measured one (COD 1518035) in space group P3_121. That structure has a formation energy of −2.312 eV per atom and 12.8 Å³ per atom, and is listed with 18 atoms in its primitive cell. On its own mesh of k-points, that structure's gap is 5.4 eV in r²SCAN.", "No moments survive from a start with parallel spins.", "The band gap is direct, at Γ."]}, "run_times": {"relaxation_and_ground_state": ["The learned potential PET-MAD, first guess at the structure, which DFT may not use (36 atoms): 21 s on 4 vCPUs (AMD EPYC).", "r²SCAN single point, 2 runs (36 atoms): 14 s (3×3×3 k-mesh, spin-polarised) and 14 s (54 k-points) on 16 vCPUs (AMD EPYC).", "r²SCAN relaxation (36 atoms, 3×3×3 k-mesh, 6 steps): 16 s on 16 vCPUs (AMD EPYC).", "r²SCAN single point with band energies, 2 runs (36 atoms, 3×3×3 k-mesh): 12 s (bands at 3 k-points) and 22 s (bands at 39 k-points) on 16 vCPUs (AMD EPYC).", "Together these used 22 vCPU-minutes."]}}